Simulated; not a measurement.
{"formula": "AgAu3S2", "space_group": "R-3m", "property": "Seebeck coefficient against doping and temperature", "of": {"carriers": "holes"}, "method": {"name": "Boltzmann equation at a constant relaxation time, on r²SCAN's bands with spin–orbit coupling and without rVV10", "program": "The DFT code and BoltzTraP2 26.3.1", "known_error": "In our only tests with gaps over 1 eV in r²SCAN, on three oxides and TiCoSb, whose gaps reach 2.2 eV, it fell short of all 14 measured coefficients, typically by a third."}, "notes": ["BoltzTraP2 interpolated the bands from 154 k-points that symmetry leaves distinct, and misses further points near the edges by about 2 meV.", "Each mass is that of one parabolic band with as many holes and the same conductivity or Seebeck coefficient.", "The values without an axis are for grains of all orientations side by side.", "While one sign of carrier conducts, the coefficient depends on how the relaxation time changes with energy, and not on its length. The second set of values has scattering in proportion to the density of states, which in doped crystals missed measurements by more, nearly always falling short, and sometimes had the wrong sign.", "Doping only moves the Fermi level in the static crystal's bands, which is crude at 10²¹ per cm³. Phonon drag and polarons are left out, and whether the crystal can be so doped or so heated isn't calculated.", "The remaining notes are on the crystal's structure and ground state.", "r²SCAN+rVV10 puts Cu's and Ag's filled d levels too high, so such a compound's gap is typically 0.6 to 1.1 eV too narrow, and can close.", "With spin–orbit coupling a gap in r²SCAN+rVV10 is usually too narrow, so it needn't be nearer the real one than the gap without."], "caution": "Some of these results are doubtful; see the notes after them.", "structure": {"cell": {"a": 6.432, "c": 11.387}, "sites": [["Ag", "3a", 0, 0, 0], ["Au", "9e", 0.5, 0, 0], ["S", "6c", 0, 0, 0.2143]], "relaxed_in": "r²SCAN+rVV10", "starting_structure": "a calculated one, made by putting other elements into a structure from the Materials Project or the Crystallography Open Database and relaxing it with the learned potential PET-OMat"}, "values": {"net_doping_per_cm3": [1e+18, 1e+19, 1e+20, 1e+21], "seebeck_coefficient_microvolt_per_K": {"300 K": [444, 264, 153, 103], "600 K": [679, 483, 305, 172], "900 K": [783, 585, 392, 219]}, "seebeck_coefficient_with_scattering_by_density_of_states_microvolt_per_K": {"300 K": [324, 139, 6, -16], "600 K": [494, 298, 116, 16], "900 K": [599, 402, 211, 72]}, "seebeck_coefficient_by_axis_microvolt_per_K": {"a": {"300 K": [442, 262, 152, 108], "600 K": [680, 485, 308, 175], "900 K": [784, 586, 392, 218]}, "c": {"300 K": [454, 276, 159, 72], "600 K": [669, 473, 292, 159], "900 K": [779, 582, 388, 221]}}, "conductivity_over_relaxation_time_1e18_per_ohm_m_s": {"300 K": [0.044, 0.4, 2.7, 15], "600 K": [0.02, 0.19, 1.8, 13], "900 K": [0.014, 0.14, 1.4, 12]}, "conductivity_over_relaxation_time_by_axis_1e18_per_ohm_m_s": {"a": {"300 K": [0.056, 0.51, 3.4, 19], "600 K": [0.025, 0.25, 2.2, 17], "900 K": [0.018, 0.18, 1.8, 15]}, "c": {"300 K": [0.02, 0.18, 1.4, 6.5], "600 K": [0.009, 0.089, 0.81, 5.5], "900 K": [0.0062, 0.062, 0.6, 5.1]}}, "undoped_seebeck_coefficient_microvolt_per_K": {"900 K": -576}, "undoped_seebeck_coefficient_with_scattering_by_density_of_states_microvolt_per_K": {"900 K": -774}, "undoped_seebeck_coefficient_by_axis_microvolt_per_K": {"a": {"900 K": -486}, "c": {"900 K": -811}}, "undoped_conductivity_over_relaxation_time_1e18_per_ohm_m_s": {"900 K": 0.00035}, "undoped_conductivity_over_relaxation_time_by_axis_1e18_per_ohm_m_s": {"a": {"900 K": 0.00038}, "c": {"900 K": 0.00029}}, "undoped_carriers_of_each_sign_per_cm3": {"900 K": 5500000000000000.0}, "fermi_level_below_the_valence_band_top_eV": {"300 K": [-0.06, 0.0, 0.08, 0.18], "600 K": [-0.24, -0.12, 0.01, 0.15], "900 K": [-0.45, -0.28, -0.09, 0.1]}, "conductivity_mass_in_electron_masses": {"300 K": [0.64, 0.7, 1.0, 1.9], "600 K": [1.4, 1.5, 1.6, 2.1], "900 K": [2.0, 2.0, 2.1, 2.3]}, "seebeck_mass_in_electron_masses": {"300 K": [0.68, 0.76, 1.4, 3.7], "600 K": [2.1, 2.1, 2.5, 3.8], "900 K": [3.1, 3.2, 3.3, 3.8]}, "highest_power_factor_over_relaxation_time_1e10_W_per_m_K2_s": {"300 K": 15, "600 K": 39, "900 K": 58}, "doping_at_that_power_factor_per_cm3": {"300 K": 1e+21, "600 K": 1e+21, "900 K": 1e+21}, "seebeck_coefficient_at_that_power_factor_microvolt_per_K": {"300 K": 103, "600 K": 172, "900 K": 219}, "gap_of_these_bands_eV": 1.58}, "ground_state": {"method": "r²SCAN+rVV10", "program": "dft", "energy_above_hull_meV_per_atom": 34, "magnetic_order": "none"}, "notes_on_the_results": {"notes": ["The bands have a gap of 1.58 eV, against a gap of 1.89 eV without spin–orbit coupling.", "Within 0.3 eV of their top, the valence bands have maxima at Γ (one valley), at the zone-boundary point k = (0, 0, 1.5) (one valley, 0.14 eV lower), at Γ (one valley, 0.17 eV lower) and at the zone-boundary point k = (0, 0, 1.5) (one valley, 0.25 eV lower). Here k is in the reciprocal axes of the conventional cell. Valleys with a barrier of under 15 meV between them count as one.", "The undoped values hang on the gap, and the coefficient above all on the assumption that electrons and holes have the same relaxation time. At 900 K they hold only for a perfect crystal, since a real one's defects can outnumber so few carriers. At 900 K the coefficient can be tens of μV/K off, since the sums count no state over 18 kT from the Fermi level. At 300 and 600 K the gap is too wide for the sums to give them.", "The highest power factor is sought among the dopings of 10¹⁷ to 10²¹ per cm³ that give the coefficient the carriers' own sign, and leave the Fermi level within 0.5 eV of the gap. At 300, 600 and 900 K it is still rising at one of those limits.", "The remaining notes are on the crystal's structure and ground state.", "The crystal's relaxation moved far from the starting structure."]}, "run_times": {"this_property": ["r²SCAN single point, 2 runs (6 atoms): 6 s (72 k-points) and 8 s (7×7×7 k-mesh) on 4 vCPUs (AMD EPYC).", "r²SCAN single point with band energies, 5 runs (6 atoms, 72 k-points): from 7 s (bands at 31 k-points) to 10 s (bands at 43 k-points) on 4 vCPUs (AMD EPYC), summing to 42 s.", "r²SCAN+SOC single point with band energies, 2 runs (6 atoms, 72 k-points): 9 s (bands at 44 k-points) and 15 s (bands at 120 k-points) on 16 vCPUs (Intel Xeon).", "r²SCAN+SOC single point with band energies (6 atoms, 72 k-points, bands at 18 k-points): 13 s on 4 vCPUs (Intel Xeon).", "BoltzTraP2, band interpolation and Boltzmann transport (6 atoms, 6 bands, 154 irreducible k-points): 4 s on 4 vCPUs (Intel Xeon).", "BoltzTraP2, band interpolation and search for valleys (6 atoms, 6 bands, 154 irreducible k-points): 2 s on 4 vCPUs (Intel Xeon).", "Together these used 11 vCPU-minutes."]}}